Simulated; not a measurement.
{"formula": "Pt5AgAs", "space_group": "P4/mmm", "property": "Bader charges", "method": {"name": "r²SCAN, with Bader's analysis of the density", "program": "our DFT code", "known_error": "In our tests on over 100 crystals, our DFT code's and VASP's mean charges of an element differed by 0.01 e in the median, and by about 0.3 e at most, in perchlorates, where our DFT code's match a calculation with all the electrons."}, "notes": ["A Bader charge is not an oxidation state: in a salt it's usually smaller, and in an alloy it also counts how the atoms share the space.", "Our own script averages the atoms' charges, and gives any maximum of the density on a bond between two like atoms of a non-metal or metalloid to those atoms.", "Electrons between the atoms, as in an electride, count as an atom's unless the density has a maximum there.", "The values leave out spin–orbit coupling."], "values": {"mean_charges_e": {"Pt": -0.17, "Ag": 0.35, "As": 0.5}, "mean_basin_volumes_Å3": {"Pt": 17.4, "Ag": 13.6, "As": 12.5}}, "structure": {"cell": {"a": 3.95, "c": 7.254}, "sites": [["Pt", "1a", 0, 0, 0], ["Pt", "4i", 0, 0.5, 0.2838], ["Ag", "1c", 0.5, 0.5, 0], ["As", "1b", 0, 0, 0.5]], "relaxed_in": "r²SCAN", "starting_structure": "a calculated one from the Alexandria database"}, "ground_state": {"method": "r²SCAN", "program": "our DFT code", "energy_above_hull_meV_per_atom": 46, "magnetic_order": "none"}, "run_times": {"this_property": ["Our DFT code, r²SCAN single point with Bader charges (7 atoms, 810 k-points): 21 s on 4 vCPUs (AMD EPYC)."]}}